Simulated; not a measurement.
{"formula": "Pb3SnTe4", "space_group": "Pm-3m", "property": "Bader charges", "method": {"name": "r²SCAN+rVV10, with Bader's analysis of the density", "program": "our DFT code", "known_error": "In our tests on over 100 crystals, our DFT code's and VASP's mean charges of an element differed by 0.01 e in the median, and by about 0.3 e at most, in perchlorates, where our DFT code's match a calculation with all the electrons."}, "notes": ["A Bader charge is not an oxidation state: in a salt it's usually smaller, and in an alloy it also counts how the atoms share the space.", "Our own script averages the atoms' charges, and gives any maximum of the density on a bond between two like atoms of a non-metal or metalloid to those atoms.", "The values leave out spin–orbit coupling.", "The remaining notes are on the crystal's structure and ground state.", "Without spin–orbit coupling, the gap in r²SCAN+rVV10 of a compound of Pb, Bi or Po can be far wider than the real one, as it is in PbTe and Bi₂Te₃.", "With spin–orbit coupling a gap in r²SCAN+rVV10 is usually too narrow, so it needn't be nearer the real one than the gap without."], "values": {"mean_charges_e": {"Pb": 0.76, "Sn": 0.71, "Te": -0.74}, "mean_basin_volumes_Å3": {"Pb": 27.3, "Sn": 27.1, "Te": 39.9}}, "structure": {"cell": {"a": 6.454}, "sites": [["Pb", "3c", 0, 0.5, 0.5], ["Sn", "1a", 0, 0, 0], ["Te", "1b", 0.5, 0.5, 0.5], ["Te", "3d", 0.5, 0, 0]], "relaxed_in": "r²SCAN+rVV10", "starting_structure": "an ordered model of a disordered alloy, made by putting other elements into a structure from the Materials Project or the Crystallography Open Database and relaxing it with the learned potential PET-OMat"}, "ground_state": {"method": "r²SCAN+rVV10", "program": "our DFT code", "energy_above_hull_meV_per_atom": 5, "magnetic_order": "none"}, "run_times": {"this_property": ["Our DFT code, r²SCAN+rVV10 single point with Bader charges (8 atoms, 128 k-points): 14 s on 4 vCPUs (AMD EPYC)."]}}